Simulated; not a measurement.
{"fragment": "SiO", "formula": "SiO", "face": "PtSi(011)", "about": "Part of a survey of atoms and small clusters of C, B, Si and P, some with N or O, which a precursor or co-reactant might leave in the thermal atomic layer deposition of PtSi on itself. The slab was cut from the crystal at rev-vdW-DF2's lattice (a = 5.657, b = 3.626, c = 5.967 Å), and is 8.2 Å thick, with its lowest 50% of atoms held and Si outermost. In rev-vdW-DF2 it had the lowest surface energy of 37 endings of 9 low-index faces that aren't polar, each in its smallest cell, at chemical potentials midway between those of the film's equilibria with its two neighbouring solids. In rev-vdW-DF2's tests of this slab with Cl, CO and an adatom, a finer k-mesh than the energies' moved an energy of adsorption by up to 0.02 eV (1.4%), and more held layers by 0.11 eV (9.7%), where the percentages are of those energies' mean size.", "method": "Plane-wave PAW DFT. rev-vdW-DF2 made the structures and vibrations, from starts that learned potentials proposed, and r²SCAN+rVV10, optB88-vdW and RPBE are single points on those structures. optB88-vdW is close kin to rev-vdW-DF2, so their agreement shows little, and RPBE has no dispersion, so it binds large fragments too weakly. A star marks what is adsorbed. Each fragment is alone in its cell on a clean face, where a film that grows is crowded and rough. Energies are electronic, with no zero-point energy unless they say so. The slab is Pt48Si48, with its lowest 48 atoms held, in a cell of 1.58 nm² by 22.5 Å, with a dipole correction. Its k-mesh is 2×2 shifted for structures and 2×2 shifted for energies, which are extrapolated from a Gaussian smearing of 0.2 eV. Each energy had a search for lower electronic states. rev-vdW-DF2's also tested for a magnet, and the other methods have spin only where it found one. Free molecules and solids were relaxed in rev-vdW-DF2 too, in cells and meshes of their own, and each method has one cutoff for them and the slab. Atoms count as bonded within 1.22 times the sum of their covalent radii plus 0.1 Å, and hollows of different stacking aren't told apart. Wavenumbers are with the slab held still, so by the reduced mass the stretch of a bond to one of its atoms is too low, by up to about half where that atom is much the lighter.", "search": "The learned potential PET-MAD relaxed 40 starts, which were made by docking it at random sites. It then tried 16 changes to the lowest. Another learned potential relaxed 48 more starts. DFT relaxed 5 of the proposed structures.", "known_errors": ["Against 9 binding energies of H, O and small molecules on Ru, Rh and Ir, derived from measurements, the mean absolute error was 0.33 eV (29% of the mean size) in rev-vdW-DF2, 0.49 (43%) in r²SCAN+rVV10, 0.33 (29%) in optB88-vdW and 0.29 (25%) in RPBE. In rev-vdW-DF2, all of them were too strong. RPBE's error is mostly that of NH₃ and two alkanes, which it binds too weakly or not at all. In rev-vdW-DF2, 7 differences between them of over 0.2 eV (0.61 on average) were 25% off, and 100% had the right sign. So rev-vdW-DF2 missed our pass mark (0.2 eV and 25%, with differences under 50% off and 85% right in sign). Trends between faces are barely tested. No measured case had a halogen, a precursor or a large ligand, or was on Mo or a compound.", "No measured case had B, Si, P, a bare cluster or a C–C scission, and the error in an energy of formation grows with each atom.", "A random 75 early fragments were searched again, about three times as hard and from another seed. In rev-vdW-DF2 that found a state over 0.1 eV lower (3% of a mean formation energy) in 6 of them, by at most 0.8 eV. The larger ones among them had had about 50 to 65 starts on PET-MAD, where later ones have 112."], "adsorption_energy_eV": {"reaction": "SiO(g) → SiO*", "rev-vdW-DF2": -2.61, "r²SCAN+rVV10": -2.98, "optB88-vdW": -2.55, "RPBE": -2.0, "range": "0.98 eV, 39% of their mean size (0.43 eV without RPBE)", "signs": "agree"}, "formation_energy_eV": {"reaction": "H2O(g) + SiH4(g) → SiO* + 3 H2(g)", "rev-vdW-DF2": -1.3, "r²SCAN+rVV10": -1.22, "optB88-vdW": -1.32, "RPBE": -0.64, "range": "0.68 eV, 61% of their mean size (0.10 eV without RPBE)", "signs": "agree"}, "desorption": {"about": "Whole, by detailed balance with an ideal gas, assuming that every collision sticks with no barrier, on 15 sites a nm². It may react sooner. The adsorbate's atoms vibrate harmonically on a rigid slab, with imaginary modes and those under 50 cm⁻¹ raised to that, which understates the entropy of what is loosely bound.", "°C": [200, 300, 400], "rev-vdW-DF2_zero_point_change_on_adsorbing_eV": 0.05, "free_energy_of_adsorption_at_10_Pa_eV": {"rev-vdW-DF2": [-1.38, -1.13, -0.88], "r²SCAN+rVV10": [-1.75, -1.5, -1.25], "optB88-vdW": [-1.32, -1.07, -0.82], "RPBE": [-0.77, -0.52, -0.27]}, "log10_rate_constant_per_s": {"rev-vdW-DF2": [-10.6, -5.9, -2.6], "r²SCAN+rVV10": [-14.5, -9.1, -5.4], "optB88-vdW": [-9.9, -5.3, -2.1], "RPBE": [-4.1, -0.5, 2.0], "range": [10.4, 8.6, 7.4], "range_without_RPBE": [4.6, 3.8, 3.3]}}, "in_rev-vdW-DF2": {"bonded": "O to 1 Si; Si to 2 Pt and 1 Si", "bonds_to_the_slab_Å": {"O1–Si(s)": [1.67], "Si2–Pt(s)": [2.51, 2.67], "Si2–Si(s)": [2.75]}, "own_bonds_Å": {"O1–Si2": 1.71}, "bader_charge_e": -0.41, "bader_charges_e": {"O1": -1.6, "Si2": 1.2}, "work_function_eV": {"clean": 5.07, "with_it": 5.08}, "d_band_centre_of_the_bonded_atoms_when_clean_eV": -3.4, "largest_move_of_a_slab_atom_Å": 0.2, "wavenumbers_cm-1": "111 175 223 237 607 658", "poses_and_their_eV_above_it_on_the_structures_mesh": [["O to 1 Si; Si to 2 Pt and 1 Si", 0.0], ["O to 1 Si; Si to 1 Pt and 2 Si", 0.02], ["O to 1 Si; Si to 2 Pt and 1 Si", 0.11], ["O to 1 Si; Si to 2 Pt", 0.31]], "structure_Å": "O1 0.00 0.00 1.33; Si2 -0.26 1.68 1.13; Si(s) 0.60 -0.62 -0.10; Pt(s) 0.86 1.71 -1.11; Pt(s) -1.91 2.57 -0.77"}, "run_times": ["a search for a fragment's poses with the learned potential PET-MAD (98 atoms): 168 s on 16 vCPUs (AMD EPYC).", "relaxations with a learned potential, and not DFT (98 atoms): 7 s on one shared H100.", "rev-vdW-DF2 relaxation of a slab, 6 runs (96 to 98 atoms): 43 to 226 s each on 16 vCPUs (AMD EPYC, Intel Xeon).", "rev-vdW-DF2 single point on a slab, with a search for lower electronic states, 4 runs (96 to 98 atoms): 43 to 631 s each on 16 vCPUs (AMD EPYC, Intel Xeon).", "r²SCAN+rVV10 single point on a slab, with a search for lower electronic states, 2 runs (96 to 98 atoms): 170 to 204 s each on 16 vCPUs (AMD EPYC).", "optB88-vdW single point on a slab, with a search for lower electronic states, 2 runs (96 to 98 atoms): 54 to 67 s each on 16 vCPUs (AMD EPYC, Intel Xeon).", "RPBE single point on a slab, with a search for lower electronic states, 2 runs (96 to 98 atoms): 36 to 129 s each on 16 vCPUs (AMD EPYC, Intel Xeon).", "rev-vdW-DF2 force constants of an adsorbate by finite differences in the DFT code (98 atoms): 535 s on 16 vCPUs (Intel Xeon)."]}